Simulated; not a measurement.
{"formula": "Ag2InAlTe4", "space_group": "I-4", "property": "point defect", "of": {"defect": "Te vacancy"}, "method": {"name": "r²SCAN+rVV10 supercell at one k-point, searched from several starting structures in PBEsol, corrected for its size, and set against HSE06's band edges", "program": "VASP 6.6.1, with our DFT code for the band edges and the permittivity, and pydefect 0.10.1 for the correction", "known_error": "Seven anion vacancies' levels were 0.6 eV from measured ones on average; formation energies were 0.5 eV off for Schottky and Frenkel pairs, nearly all in halides, and a like calculation of neutral oxygen vacancies was 0.8 eV off."}, "notes": ["Charges from +2 to −4 were calculated, in a supercell of 48 atoms whose images lie 11.9 Å apart. There, at one mean-value k-point, away from Γ, VASP relaxed 22 defect structures with PBEsol, and then, with r²SCAN+rVV10, the best at each charge that the defect held. A relaxation stops, often at its first step in the second functional, once it is predicted to gain under 4 meV more in the first or 8 meV in the second, and that gain is counted. One that runs out of steps may have up to 50 meV left. The size correction (after Kumagai and Oba) uses a static permittivity of 10.6 to 10.9 by axis.", "The remaining notes are on the crystal's structure and ground state.", "r²SCAN+rVV10 puts Cu's and Ag's filled d levels too high, so such a compound's gap is typically 0.6 to 1.1 eV too narrow, and can close.", "With spin–orbit coupling a gap in r²SCAN+rVV10 is usually too narrow, so it needn't be nearer the real one than the gap without."], "caution": "Some of these results are doubtful; see the notes after them.", "values": {"host_band_gap_eV": 1.52, "stable_charges": [2, 0, -1, -2], "transition_levels": [{"charges": "+2/0", "above_valence_band_eV": 0.25, "below_conduction_band_eV": 1.27}, {"charges": "0/-1", "above_valence_band_eV": 0.83, "below_conduction_band_eV": 0.69}, {"charges": "-1/-2", "above_valence_band_eV": 1.22, "below_conduction_band_eV": 0.3}], "formation_energy_with_fermi_level_at_valence_band_top_eV": {"+2": 1.59, "0": 2.09, "-1": 2.93, "-2": 4.15, "-3": 6.14, "-4": 7.89}, "formation_energy_with_fermi_level_in_mid_gap_eV": 2.09, "growth_for_these_energies": {"favours_the_defect": "most", "chemical_potentials_from_elements_at_0_K_eV": {"Te": -0.42}, "in_equilibrium_with": ["elemental Ag", "solid AgAlTe₂ from the Materials Project", "solid InTe (structure by analogy)"]}, "opposite_growth": {"chemical_potentials_from_elements_at_0_K_eV": {"Te": 0.0}, "in_equilibrium_with": ["elemental Te"], "adds_to_formation_energy_eV": 0.42}, "unpaired_electrons": {"+2": 0, "0": 0, "-1": 1, "-2": 0}}, "structure": {"cell": {"a": 6.407, "c": 12.401}, "sites": [["Ag", "2a", 0, 0, 0], ["Ag", "2c", 0, 0.5, 0.25], ["In", "2b", 0, 0, 0.5], ["Al", "2d", 0, 0.5, 0.75], ["Te", "8g", 0.2374, 0.2584, 0.8693]], "relaxed_in": "r²SCAN+rVV10", "starting_structure": "a calculated one, made by putting other elements into a structure from the Materials Project or the Crystallography Open Database and relaxing it with the learned potential PET-OMat"}, "ground_state": {"method": "r²SCAN+rVV10", "program": "our DFT code", "energy_above_hull_meV_per_atom": 0, "magnetic_order": "none"}, "notes_on_the_results": {"notes": ["Aligned by the mean electrostatic potential, HSE06's valence-band top lies 0.29 eV below r²SCAN+rVV10's, and its conduction-band bottom 0.15 eV above r²SCAN+rVV10's, whose gap is 1.08 eV with the supercell's settings. These values leave out spin–orbit coupling, which narrows the ground state's gap by 0.18 eV. Unless it is said below, a deep level stays put while those edges move, so its depth changes by that edge's shift.", "The level (+2/0) takes more than one electron at once (negative U), and there the charge +1 lies 0.47 eV higher with its electron self-trapped (and its self-interaction taken out).", "At a charge of +2, its nearest Al (at first 2.63 Å away) moves about 0.75 Å outwards, its 2 nearest Ag (at first 2.78 Å away) move about 0.65 Å outwards, and its nearest In (at first 2.80 Å away) moves about 0.85 Å outwards. At a charge of 0, one In atom nearby moves 1.0 Å towards the site, and then has 3 Te at 2.93 to 3.13 Å and 1 Al at 3.07 Å. At a charge of −1, with one unpaired electron and 41% of the atoms' spin on one In, one Te and one Al, one Ag atom nearby moves 1.4 Å towards the site, and then has 1 Al at 2.72 Å, 1 Ag at 2.75 Å, 2 Te at 2.97 to 3.03 Å and 1 In at 3.15 Å, while one other Ag atom moves 1.3 Å towards the site. At a charge of −2, one Ag atom nearby moves 1.4 Å towards the site, and then has 1 Al at 2.59 Å, 1 Ag at 2.77 Å and 2 Te at 2.96 Å, while one other Ag atom moves 1.4 Å towards the site.", "At a charge of −4 it or the atoms near it can rearrange, but the best such structure that was found misses being stable by 0.69 eV where it comes nearest: one Ag atom nearby moves 2.1 Å towards the site, and then has 1 Al at 2.53 Å, 1 Ag at 2.69 Å, 1 In at 2.71 Å and 1 Te at 2.72 Å, while one other Ag atom moves 1.4 Å towards the site.", "The following capture's numbers are only for information, and aren't settled, since one of its two states is never stable. At a charge of +1 the defect can capture a hole from the valence-band top, which frees 0.72 eV. The atoms then move, by 10.3 amu^½ Å in mass-weighted distance, and give 0.30 eV to phonons, so the emission peaks at 0.42 eV. By the forces that set off that motion, the phonons' mean energy is 14 meV, and so the Huang–Rhys factor is 22. That makes the band 0.15 eV wide at half its height in the cold, and 0.30 eV at 300 K. The two states' parabolas cross 0.15 eV up, which is the classical barrier to capture without light. Any error in HSE06's gap passes into these energies. This capture is at the level (+2/+1), 0.72 eV above the valence-band top and 0.80 eV below the conduction-band bottom. That isn't among the levels above, since the state at a charge of +1 misses being stable by 0.47 eV where it comes nearest. In that state the electron traps itself. 30% of its orbital is on one In, with 31% in all on three Te and 6% on one Ag nearby. The In's 3 bonds to Te, of 2.73 to 2.76 Å, lengthen by between 0.13 and 0.16 Å. The In moves 0.93 Å relative to those neighbours.", "That near the valence-band top, and at so high a charge, (+2/0) may not lie in the gap at all, given the error of the correction for the cell's size. That near the conduction-band bottom, and at so high a charge, (−1/−2) may not lie in the gap at all, given the error of the correction for the cell's size.", "With the Fermi level at the valence-band top, the formation energy is 2.31 eV at a charge of +1. By these runs that charge is never stable.", "The size correction reaches 2.3 eV, so the energy at a charge of −3 and −4 is less sure. The level (+2/0) lies inside r²SCAN's own valence band, and would leave the gap if it moved with that edge to HSE06's. Only the nearest neighbours are listed, so longer bonds may be left out."]}, "run_times": {"this_property": ["Our DFT code, r²SCAN single point, 2 runs (8 atoms): 15 s (36 k-points) and 30 s (144 k-points) on 4 vCPUs (Intel Xeon).", "Our DFT code, r²SCAN single point with band energies, 3 runs (8 atoms): from 8 s (36 k-points, bands at 3 k-points) to 37 s (36 k-points, bands at 49 k-points) on 4 vCPUs, summing to 64 s.", "Our DFT code, HSE06 single point with band energies (8 atoms, 75 k-points, bands at 3 k-points): 99 s on 16 vCPUs (AMD EPYC).", "Our DFT code, r²SCAN DFPT Γ-point phonons, permittivity and Born charges with their ground state (8 atoms, 5×5×5 k-mesh, 7×7×7 k-mesh for the density and further k-points of its own for the field's response): 2.3 min on 16 vCPUs (AMD EPYC).", "pydefect, finite-size charge corrections, 28 runs: 2 to 3 s each on 4 vCPUs, summing to 72 s.", "Its runs, timed or not, include those on the perfect crystal, and any on an element, but not those behind its hull of competing phases."]}}